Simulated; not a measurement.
{"formula": "CaO2", "space_group": "C2/c", "property": "quasiparticle band gap", "method": {"name": "G₀W₀ from r²SCAN, without phonons or spin–orbit coupling", "program": "dft", "known_error": "In our tests on 25 oxides such as SnO₂, CaO and LaAlO₃, G₀W₀ from r²SCAN missed 12 measured band gaps by 0.4 eV on average, either way, and lay 0.3 above 13 edges of absorption."}, "notes": ["Excitons absorb light below this gap: by some tens of meV in a covalent semiconductor, by up to several tenths of an eV in an oxide, and by 1 to 4 eV where molecular ions or separate groups, such as NO₂⁻ or VO₄³⁻, hold them.", "The DFT code gives the quasiparticle levels, and our own scripts extrapolate them in plane waves and k-points and interpolate them onto a denser mesh of k-points.", "Coordinates of k are in the reciprocal axes of the conventional cell."], "caution": "Some of these results are doubtful; see the notes after them.", "values": {"band_gap_eV": 6.57, "gap_type": "indirect, but nearly direct", "valence_top_at": "Γ", "conduction_bottom_at": "near k = (0.75, 0.25, −0.25)", "least_direct_gap_eV": 6.6, "least_direct_gap_at": "zone-boundary point k = (0.5, 0.5, −0.5)", "numerical_error_eV": 0.08, "quasiparticle_weight_at_valence_top": 0.78, "quasiparticle_weight_at_conduction_bottom": 0.81, "gap_between_the_same_states_in_r²SCAN_eV": 3.72, "gap_between_the_same_states_with_bare_exchange_eV": 15.2}, "structure": {"cell": {"a": 7.085, "b": 3.557, "c": 6.691, "beta": 118.87}, "sites": [["Ca", "4e", 0, 0.1578, 0.25], ["O", "8f", 0.1662, 0.3433, 0.0197]], "relaxed_in": "r²SCAN", "starting_structure": "a calculated one from the Open Quantum Materials Database"}, "ground_state": {"method": "r²SCAN", "program": "dft", "energy_above_hull_meV_per_atom": 0, "band_gap_eV": 3.71, "magnetic_order": "none"}, "notes_on_the_results": {"notes": ["Other k-points, in another valley or along a flat band, lie so near an edge in energy that whether the gap is direct is too close to tell. Taken at face value, the valence band is about as high at the zone-boundary point k = (0.5, 0.5, −0.5) as at Γ, and the conduction band is 0.03 eV higher at the zone-boundary point k = (0.5, 0.5, −0.5) than at a point near k = (0.75, 0.25, −0.25).", "In r²SCAN the valence-band top is at the zone-boundary point k = (0.5, 0.5, −0.5), where G₀W₀'s band is too near its own top to tell which is higher.", "In r²SCAN the conduction-band bottom is at the zone-boundary point k = (0.5, 0.5, −0.5), where G₀W₀'s band is too near its own bottom to tell which is lower.", "On 96 k-points, with the screening and the empty bands cut off at 100 eV, G₀W₀'s gap is an unconverged 6.39 eV. Extrapolating the mesh, from 32 and 96 points, changes that by 0.00 eV. Extrapolating the basis, by runs with harder PAW files and cutoffs of up to 260 eV on a coarser mesh, and by a remainder that is fitted to higher cutoffs in small cells, changes it by +0.18 eV. An edge lies between the mesh's points, where the correction is interpolated. The numerical error is about ±0.08 eV, mostly from the basis."]}, "run_times": {"this_property": ["G₀W₀@r²SCAN quasiparticle energies with their ground state, 6 runs (6 atoms): from 6 s (16 k-points, 190 bands, 100 eV screening cutoff) to 26 s (16 k-points, 725 bands, 260 eV screening cutoff) on 4 vCPUs (AMD EPYC), summing to 87 s.", "r²SCAN single point with band energies (6 atoms, 144 k-points, bands at 33 k-points): 7 s on 4 vCPUs (AMD EPYC).", "Together these used 6.3 vCPU-minutes."]}}